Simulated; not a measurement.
{"formula": "P2O5", "space_group": "P4_12_12", "property": "relaxed structure and formation energy", "method": {"name": "r²SCAN", "program": "dft", "known_error": "On oxides and halides in our tests, it missed measured formation enthalpies by 0.07 eV per atom and volumes by 1% on average. Its competing phases and elements may have used any of our builds. Put on one zero, their energies agreed within 0.13 meV per atom in nine of ten, but about one magnetic run in fifty ended in another state."}, "notes": ["A learned potential took the relaxation's first steps, and DFT finished it. No distortion of lower symmetry was looked for, except any that an order of spins or orbitals brings, so the crystal may be unstable against one.", "The hull is built from a list of measured and predicted phases of these elements, in the same method. Most of those were relaxed by a learned potential and then loosely by DFT, which in a few left the potential's cell as it was.", "A label such as P1 counts that element's sites, in the structure's order.", "The formation energy is relative to black P (measured enthalpies usually start from red P or else from white P, which lies higher) and O₂ molecules.", "The gap in r²SCAN is typically 20 to 30% too narrow, by our tests."], "structure": {"cell": {"a": 8.019, "c": 4.352}, "sites": [["P", "4a", 0.0971, 0.0971, 0], ["P", "4a", 0.7165, 0.7165, 0], ["O", "4a", 0.4503, 0.4503, 0], ["O", "8b", 0.0313, 0.7574, 0.6628], ["O", "8b", 0.1608, 0.2577, 0.7625]], "relaxed_in": "r²SCAN", "before_relaxation": {"source": "a guess, made by putting other elements into another crystal's structure, and relaxing or resizing it with learned potentials", "space_group": "P2_12_12_1", "cell": {"a": 4.352, "b": 7.987, "c": 8.078}, "sites": [["P", "4a", 0.1212, 0.0352, 0.2818], ["P", "4a", 0.125, 0.6519, 0.9042], ["O", "4a", 0.0382, 0.0075, 0.466], ["O", "4a", 0.1146, 0.303, 0.5458], ["O", "4a", 0.1219, 0.0908, 0.753], ["O", "4a", 0.1462, 0.5129, 0.3382], ["O", "4a", 0.212, 0.2207, 0.2568]]}}, "values": {"formation_energy_eV_per_atom": -2.09, "energy_above_hull_meV_per_atom": 28, "cohesive_energy_eV_per_atom": 5.09, "band_gap_eV": 5.06, "gap_is_direct": true, "least_direct_gap_eV": 5.06, "density_g_per_cm3": 3.37, "volume_Å3_per_atom": 10.0, "magnetic_order": "none", "dimensions_of_bonding": 3, "is_polar": false, "nearest_neighbours_Å": {"P–O": 1.52}, "neighbours": {"P1": "6 O (2 at 1.65, 2 at 1.71 and 2 at 1.73 Å)", "P2": "4 O (2 at 1.52 and 2 at 1.55 Å)", "O1": "2 P at 1.65 Å (140° apart)", "O2": "2 P at 1.55 and 1.71 Å (126° apart)", "O3": "2 P at 1.52 and 1.73 Å (138° apart)"}, "lowest_mixture_of_other_formulas": [{"formula": "P4O9", "space_group": "R-3c", "share_of_atoms": 0.929, "formation_energy_eV_per_atom": -2.01, "structure_is_from": "the Materials Project"}, {"formula": "O2", "space_group": "C2/m", "share_of_atoms": 0.071, "formation_energy_eV_per_atom": -0.028, "structure_is_from": "the Materials Project"}], "energy_above_that_mixture_meV_per_atom": -222}, "measured": ["Measured on P4O10 (phase not stated): cohesive energy 6734.3 kJ/mol (298 K).", "Measured on P4O10 (phase not stated): cohesive energy 6734.3 kJ/mol (enthalpy of atomisation at 298.15 K).", "Measured on P4O10 (phase not stated): cohesive energy 6734.3 kJ/mol, or 4.9855 eV per atom (298 K).", "Measured on P2O5 (M (rhombohedral), R3c): density 2.331 g/cm³ (195 K, gas volumetry).", "Measured on P4O10 (phase not stated): density 2300 kg/m³ (298 K).", "Measured on P4O10 (H-form, R3c): density 2.3 g/cm³.", "Measured on P4O10 (hexagonal, R3c): formation enthalpy -2984 kJ/mol (298 K).", "Measured on P4O10 (hexagonal, R3c): formation enthalpy -2984 kJ/mol (single crystal, 298.15 K, relative to white phosphorus).", "Measured on P4O10 (phase not stated): formation enthalpy -713.2 kcal/mol (298 K, relative to white phosphorus).", "Measured on P2O5 (amorphous): optical gap 8.6 eV (UV absorption edge).", "Measured on P2O5 (Pnma): volume 11.50 Å³/atom (233 K, diffraction).", "Measured on P2O5 (Pnma): volume 11.69 Å³/atom (diffraction)."], "notes_on_the_results": {"notes": ["The crystal's relaxation began in space group P2_12_12_1 with 28 atoms in the primitive cell, and ended within 0.03 Å of the higher symmetry of space group P4_12_12.", "Through its 6 O, P1 shares corners with 6 P (P–O–P 126 to 140°). Through its 4 O, P2 shares corners with 4 P (P–O–P 126 to 138°).", "The crystal lies 28 meV per atom above another structure of this formula, a measured one (COD 2003536) in space group Pnma, whose strongest bonds, judged by their lengths, form layers. That structure has a formation energy of −2.118 eV per atom and 11.7 Å³ per atom, and is listed with 28 atoms in its primitive cell. On its own mesh of k-points, that structure's gap is 6.2 eV in r²SCAN.", "No moments survive from a start with parallel spins.", "The band gap is direct, at Γ."]}, "run_times": {"relaxation_and_ground_state": ["The learned potential PET-MAD, first guess at the structure, which DFT may not use (28 atoms): 14 s on 4 vCPUs (AMD EPYC).", "r²SCAN single point (28 atoms, 32 k-points, spin-polarised): 47 s on 4 vCPUs (Intel Xeon).", "r²SCAN relaxation, 2 runs (28 atoms): 15 s (32 k-points, 9 steps) and 18 s (160 k-points, 2 steps) on 16 vCPUs (AMD EPYC).", "r²SCAN single point with band energies (28 atoms, 32 k-points, bands at 64 k-points): 14 s on 16 vCPUs (AMD EPYC).", "r²SCAN single point with band energies (28 atoms, 32 k-points, bands at 4 k-points): 30 s on 4 vCPUs (Intel Xeon).", "Together these used 19 vCPU-minutes."]}}